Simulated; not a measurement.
{"formula": "Cs2CaCd2Se4", "space_group": "C2/m", "property": "orbital make-up of the electronic states", "method": {"name": "r²SCAN+rVV10, with Löwdin's projections of the states", "program": "our DFT code", "known_error": "In our tests on 61 crystals, our DFT code and VASP agreed within 0.05 eV on a centre and 1 point on a share nine times in ten, but another choice of orbitals often changes a share by 10 to 60% of itself, and typically moves a centre by 0.1 eV, or by 0.3 for an early metal's d and 0.7 for a metal's p."}, "notes": ["Our DFT code projects the states on free atoms' orbitals, made orthogonal by Löwdin's method, and our own script averages over energy, so counts and shares are approximate.", "A shell's centre is the mean energy of the middle 80% of its filled states, over all its element's atoms, and its marks are the means around their 10% and 90% points. Its count includes its share of the bonds, so a formally empty shell has one too.", "In our tests against measurement (in arXiv:1505.05245 and arXiv:2007.11150), r²SCAN put the d states of Zn and Cd 1.6 to 3.2 eV too high.", "Energies are from the valence-band top, and states are counted down to −17 eV. A shell may have gaps between its marks, so its centre is a mean and needn't be a level. Weight in a distant band can pull a mark far out, and the centre too.", "The shares of the highest filled and the lowest empty state are means over any states that are degenerate with them. Those within 0.3 eV can differ, since a flatter band nearby can outweigh that state.", "The empty d shell of Ca is projected on for the shares, and not for the counts.", "The empty d shell of Cs isn't projected on, so the other atoms' shares take in part of that weight.", "The d shell of Ca is wide enough to take in part of the neighbours' states, so its weight in the filled states can be too high.", "These states are calculated without spin–orbit coupling, which would split Cs 5p and Se 4p.", "The remaining notes are on the crystal's structure and ground state.", "The gap in r²SCAN+rVV10 is typically 20 to 30% too narrow, by our tests."], "caution": "Some of these results are doubtful; see the notes after them.", "structure": {"cell": {"a": 16.371, "b": 4.352, "c": 8.369, "beta": 107.91}, "sites": [["Cs", "4i", 0.1268, 0, 0.5479], ["Ca", "2a", 0, 0, 0], ["Cd", "4i", 0.3313, 0, 0.0244], ["Se", "4i", 0.2024, 0, 0.1742], ["Se", "4i", 0.485, 0, 0.2305]], "relaxed_in": "r²SCAN+rVV10", "starting_structure": "a calculated one from the Alexandria database"}, "values": {"filled_shells": {"Cs 5p": {"electrons_per_atom": 6.0, "centre_eV": -8.22, "lower_mark_eV": -8.5, "upper_mark_eV": -7.9}, "Cd 4d": {"electrons_per_atom": 10.0, "centre_eV": -8.09, "lower_mark_eV": -8.4, "upper_mark_eV": -7.8}, "Se 4p": {"electrons_per_atom": 5.3, "centre_eV": -1.55, "lower_mark_eV": -3.7, "upper_mark_eV": -0.5}}, "shares_within_0.3_eV_of_the_valence_band_top_percent": {"Se 4p": 95, "Cd 4d": 1, "Ca 3d": 1, "the rest": 3}, "shares_within_0.3_eV_of_the_conduction_band_bottom_percent": {"Se 4p": 20, "Ca 3d": 2, "the rest": 78}, "shares_of_the_highest_filled_state_percent": {"Se 4p": 96, "Cd 4d": 1, "the rest": 3}, "shares_of_the_lowest_empty_state_percent": {"Se 4p": 15, "Ca 3d": 2, "the rest": 83}}, "ground_state": {"method": "r²SCAN+rVV10", "program": "our DFT code", "energy_above_hull_meV_per_atom": 7, "magnetic_order": "none"}, "notes_on_the_results": {"notes": ["The highest energy at which Cs 5p holds most of the states is −8.41 eV, with no empty range between that and the next filled states.", "The rest of the states lies in shells that aren't named, such as most elements' outer s, or in no orbital, as between the atoms. At the conduction-band bottom it is so large that the named shells are a poor description. Most metals' empty p shells aren't projected on, so their neighbours' counts and shares take in part of that weight."]}, "run_times": {"this_property": ["Our DFT code, r²SCAN+rVV10 single point with density of states, 2 runs (9 atoms, 144 k-points, 1,183-point k-mesh for the density of states): 52 to 69 s each on 16 vCPUs (Intel Xeon).", "Of these, the runs added for the analysis of the shells (methods run: r²SCAN+rVV10) used 14 vCPU-minutes.", "Of these, the runs added for the analysis of the band edges (methods run: r²SCAN+rVV10) used 18 vCPU-minutes.", "A calculation may also rest on runs that weren't added for it."]}}